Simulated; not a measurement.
{"case": "N in place of Si at the interface of NiSi₂(001) on Si(001)", "method": "The results below are calculated by density functional theory, and not measured. Each follows the name of its functional. The learned potential PET-MAD relaxed 229 starting structures. From its lowest, undistorted sites and displacements of the best, r²SCAN in our DFT code (PAW, 500 eV, Gaussian smearing of 0.1 eV) relaxed 36 to 0.02 eV/Å on a shifted 3×3 k-mesh, and gave the listed sites' values on 6×6. The slab has a dipole correction. Its two ends are held, at the distance that PET-MAD's relaxation or else the clean cell gave, unless r²SCAN's stress across it was over 0.3 GPa and so reset that. HSE06, also in our DFT code, ran on the whole cell at r²SCAN's structures. Its value is its difference from r²SCAN on 3×3, added to r²SCAN's. Taking that on 2×2 instead moves the energies and shifts that are given by up to 0.09 eV. For 2 of HSE06's sites our DFT code warned that a state with a gap or unpaired electrons might lie lower, which wasn't pursued. Band edges are the bulk crystal's in the same functional, placed in the cell by the potential at its atoms. For the lower density, only each region's lowest site, and any undistorted rival of a distorted one, were relaxed again by r²SCAN in a wider cell, with spin where they had it and values on 3×3. The meshes leave a change of under about 0.03 eV between the densities unresolved. A site has spin only where a moment is given. Nothing has spin–orbit coupling.", "check_against_measurements": "This method failed its check against measurements: r²SCAN missed 14 segregation and partition energies at silicides and germanides by 0.46 eV (root mean square), against 0.28 eV for guessing zero, though nearly all of those rest on one study each and about half weren't at equilibrium. Its shifts at the lowest site missed 22 measured changes in the effective barrier, mostly at unknown densities of dopant, by 0.26 eV, against 0.29 eV for guessing no change, and had the right sign for only 11 of the 15 that were 0.1 eV or more. No measurement tested the segregation energy from the semiconductor's interior, which site is lowest, the barriers themselves, or any value in HSE06 or at the lower density.", "numerical_checks": "In 24 cases at contacts, r²SCAN single points in VASP came within 0.08 eV of our DFT code's for one segregation energy each and any shift, and a finer k-mesh moved those by up to 0.04 eV. A longer search found no lower site for that energy but for a form of Se in Si that only a dense sheet can take. A slab thinner by a fifth moved four dopants' energies at one contact by up to 0.07 eV from the semiconductor's interior and 0.13 eV from the metal's.", "limits": "This is one ordered interface at 0 K, with one dopant atom in each cell. It has no steps, dislocations, vacancies, clusters or second phases, which can dominate a real sample, and nothing tests whether so much of the dopant would dissolve.", "interface": "Calculated figures here are r²SCAN's, unless another method is named. NiSi₂ (fluorite type, space group Fm-3m, with a = 5.39 Å before straining) is laid with its (001) face on Si(001), and its [1 0 0] direction along the semiconductor's [1 0 0]. The semiconductor has r²SCAN's own lattice, and the contact is strained to fit it, by +1.1% both along that direction and across it. The Si ends in a plane of 4 Si, with 2 bonds between those atoms. The next plane has 4 Ni, and the one over it 8 Si. The bonds from the semiconductor to the contact, up to 1.2 times the sum of the covalent radii, are 12 Si–Ni of 2.35 to 2.36 Å and 4 Si–Si of 2.52 Å. Each Ni atom at the interface has seven Si neighbours. The slab has 30 Å of the semiconductor under 16 Å of the contact. The contact's far face is held on the strained crystal's sites, and is bare. Hydrogen closes every bond of the semiconductor's far face. The learned potential PET-MAD searched over where each crystal ends and how the two lie, with single atoms of Ni and Si added or removed, and r²SCAN relaxed 7 of its lowest structures. The lowest of those was taken. Short anneals with that potential then found no lower arrangement of the same atoms. The search may have missed a lower structure, and kept only abrupt ones, so any mixing or further reaction of the two crystals is left out. The structure wasn't compared with a measured one.", "definitions": "The segregation energy is that of the cell with N on the lowest site found at the interface, less that with it on the lowest found in one side's interior, both in place of Si. It is negative where the dopant prefers the interface, which reaches from about 3.8 Å under the boundary to 3.8 Å over it. The boundary is the height at which Si, below, meets NiSi₂. The energies in sites count from that lowest site at the interface. Every cell is neutral and has one dopant, so in an interior too the dopants form a sheet. Its carriers can pass to the other side, 1 to 2 nm away, so that reference isn't a bulk crystal's at a set Fermi level. The shift is the doped cell's barrier for electrons less the clean cell's, from the electrostatic potential at the deep atoms of each side, so that it includes any band bending in the first 1 to 2 nm. The barrier for holes changes by as much the other way. A barrier lies between the Fermi level and a band edge of bulk Si, and is negative where the Fermi level is in that band. N was also tried in place of Ni or as an interstitial, with DFT only where the potential put that near the lowest. Sites that replace different atoms are compared at the chemical potentials that the crystals Si and NiSi₂ set.", "warnings": ["Some of these results are doubtful; see the notes after them."], "dopant_density_in_1e14_per_cm2": 1.69, "segregation_energy_eV": {"from the interior of Si": {"r2SCAN": -0.59, "HSE06": null}, "from the interior of NiSi₂": {"r2SCAN": -1.13, "HSE06": null}}, "electron_barrier_shift_eV": {"r2SCAN": 0.07, "HSE06": 0.05}, "lowest_site_at_the_interface": {"relaxed_in": "r2SCAN", "place": "the third atomic layer of Si", "sort": "in place of Si", "height_over_the_boundary_A": -3.6, "neighbours": "3 Si at 1.80 to 1.84 Å", "replaces_atom": 86, "moved_off_that_site_A": 0.6}, "partition_energy_eV": {"inside NiSi₂ less inside Si": {"r2SCAN": 0.54, "HSE06": null}}, "barriers_eV": {"r2SCAN": {"clean": {"for electrons": 0.22, "for holes": 0.56}, "doped": {"for electrons": 0.29, "for holes": 0.49}}, "HSE06": {"clean": {"for electrons": 0.33, "for holes": 0.82}, "doped": {"for electrons": 0.38, "for holes": 0.77}}}, "at_a_lower_density_in_r2SCAN": {"dopant_density_in_1e14_per_cm2": 0.84, "segregation_energy_eV": {"from the interior of Si": -0.58, "from the interior of NiSi₂": -1.18}, "electron_barrier_shift_eV": 0.07, "neighbours_at_the_interface": "3 Si at 1.82 to 1.83 Å"}, "over_all_sorts_of_site_in_r2SCAN": {"lowest_sort": {"at the interface": "as an interstitial", "inside Si": "as an interstitial", "inside NiSi₂": "as an interstitial"}, "segregation_energy_eV": {"from the interior of Si": -0.84, "from the interior of NiSi₂": -0.82}, "electron_barrier_shift_eV": 0.01}, "sites": [{"relaxed_in": "r2SCAN", "place": "the interior of Si", "sort": "in place of Si", "height_over_the_boundary_A": -17.1, "neighbours": "3 Si at 1.82 to 1.86 Å", "replaces_atom": 43, "moved_off_that_site_A": 0.5, "moment_muB": {"r2SCAN": 0.9}, "counts_as_the_interface": false, "energy_eV": {"r2SCAN": 0.59, "HSE06": null}, "raises_the_upper_ends_levels_against_the_lowers_by_eV": {"r2SCAN": -0.15}}, {"relaxed_in": "r2SCAN", "place": "the interior of Si", "sort": "as an interstitial", "height_over_the_boundary_A": -16.7, "neighbours": "3 Si at 1.72 to 1.76 Å", "largest_move_of_another_atom_A": 0.7, "moment_muB": {"r2SCAN": 1.0}, "counts_as_the_interface": false, "energy_eV": {"r2SCAN": 0.4}}, {"relaxed_in": "r2SCAN", "place": "the interior of Si", "sort": "in place of Si", "height_over_the_boundary_A": -16.7, "neighbours": "4 Si at 2.02 to 2.03 Å", "replaces_atom": 43, "counts_as_the_interface": false, "energy_eV": {"r2SCAN": 0.6}}, {"relaxed_in": "r2SCAN", "place": "the interior of Si", "sort": "as an interstitial", "height_over_the_boundary_A": -15.9, "neighbours": "2 Si at 1.63 to 1.64 Å", "counts_as_the_interface": false, "energy_eV": {"r2SCAN": 0.51}, "raises_the_upper_ends_levels_against_the_lowers_by_eV": {"r2SCAN": -0.56}}, {"relaxed_in": "r2SCAN", "place": "the seventh atomic layer of Si", "sort": "in place of Si", "height_over_the_boundary_A": -8.6, "neighbours": "4 Si at 2.01 to 2.03 Å", "replaces_atom": 49, "counts_as_the_interface": false, "energy_eV": {"r2SCAN": 0.55}}, {"relaxed_in": "r2SCAN", "place": "the third atomic layer of Si", "sort": "in place of Si", "height_over_the_boundary_A": -3.6, "neighbours": "3 Si at 1.80 to 1.84 Å", "replaces_atom": 86, "moved_off_that_site_A": 0.6, "counts_as_the_interface": true, "energy_eV": {"r2SCAN": 0.0, "HSE06": 0.0}, "electron_barrier_shift_eV": {"r2SCAN": 0.07, "HSE06": 0.05}}, {"relaxed_in": "r2SCAN", "place": "the third atomic layer of Si", "sort": "in place of Si", "height_over_the_boundary_A": -3.2, "neighbours": "4 Si at 1.97 to 2.04 Å", "replaces_atom": 86, "counts_as_the_interface": true, "energy_eV": {"r2SCAN": 0.3}, "electron_barrier_shift_eV": {"r2SCAN": -0.02}}, {"relaxed_in": "r2SCAN", "place": "the second atomic layer of Si", "sort": "in place of Si", "height_over_the_boundary_A": -2.4, "neighbours": "3 Si at 1.81 to 1.83 Å", "replaces_atom": 87, "moved_off_that_site_A": 0.9, "counts_as_the_interface": true, "energy_eV": {"r2SCAN": 0.16}, "electron_barrier_shift_eV": {"r2SCAN": 0.2}}, {"relaxed_in": "r2SCAN", "place": "the interface", "sort": "as an interstitial", "height_over_the_boundary_A": -2.2, "neighbours": "3 Si at 1.73 to 1.79 Å", "counts_as_the_interface": true, "energy_eV": {"r2SCAN": -0.44, "HSE06": -0.53}, "electron_barrier_shift_eV": {"r2SCAN": 0.01, "HSE06": -0.02}}, {"relaxed_in": "r2SCAN", "place": "the first atomic layer of Si", "sort": "in place of Si", "height_over_the_boundary_A": -1.3, "neighbours": "3 Si at 1.79 to 1.81 Å", "replaces_atom": 88, "moved_off_that_site_A": 0.8, "counts_as_the_interface": true, "energy_eV": {"r2SCAN": 0.03, "HSE06": -0.06}, "electron_barrier_shift_eV": {"r2SCAN": 0.23, "HSE06": 0.23}}, {"relaxed_in": "r2SCAN", "place": "the first atomic layer of NiSi₂", "sort": "in place of Ni", "height_over_the_boundary_A": 0.9, "neighbours": "3 Si at 1.73 to 1.78 Å", "replaces_atom": 101, "moved_off_that_site_A": 1.2, "counts_as_the_interface": true, "energy_eV": {"r2SCAN": -0.32}, "electron_barrier_shift_eV": {"r2SCAN": 0.09}}, {"relaxed_in": "r2SCAN", "place": "the interior of NiSi₂", "sort": "as an interstitial", "height_over_the_boundary_A": 7.2, "neighbours": "2 Si at 1.68 Å and 1 Ni at 1.86 Å", "counts_as_the_interface": false, "energy_eV": {"r2SCAN": 0.38}}, {"relaxed_in": "r2SCAN", "place": "the interior of NiSi₂", "sort": "as an interstitial", "height_over_the_boundary_A": 9.5, "neighbours": "2 Si at 1.68 Å and 1 Ni at 1.85 Å", "counts_as_the_interface": false, "energy_eV": {"r2SCAN": 0.39}}, {"relaxed_in": "r2SCAN", "place": "the interior of NiSi₂", "sort": "in place of Si", "height_over_the_boundary_A": 10.8, "neighbours": "2 Si at 1.72 to 1.75 Å and 2 Ni at 2.08 Å", "replaces_atom": 133, "moved_off_that_site_A": 1.2, "largest_move_of_another_atom_A": 0.8, "counts_as_the_interface": false, "energy_eV": {"r2SCAN": 1.13, "HSE06": null}}], "change_in_an_electrons_potential_energy": {"about": "In r²SCAN, with the dopant on that lowest site: the median over the other atoms in slices of 4 Å, against the deep atoms of Si.", "height_over_the_boundary_A": [-30, -26, -22, -18, -14, -10, -6, -2, 2, 6, 10, 14, 16], "eV": [0.0, 0.0, 0.0, 0.0, 0.0, 0.01, 0.02, -0.04, -0.08, -0.07, -0.07, -0.07, -0.08]}, "why_null": ["For HSE06's segregation energy from Si, HSE06's partition energy and an energy in sites: a run gave no sound result.", "For HSE06's segregation energy from NiSi₂: HSE06's two k-meshes disagree, giving −0.93 and −1.13 eV.", "For an energy in sites: HSE06's two k-meshes disagree, giving +0.93 and +1.13 eV."], "structures": {"about": "Cartesian positions in Å, both relaxed in r²SCAN. The doped one has the lowest site at the interface, and began from PET-MAD's relaxed structure. Atoms count from 1.", "cell": [[7.6993, 0.0, 0.0], [0.0, 7.6993, 0.0], [0.0, 0.0, 61.0305]], "boundary_z": 38.14, "held_atoms": [1, 2, 9, 10, 17, 18, 25, 26, 33, 34, 35, 36, 37, 38, 39, 40, 138, 139, 140, 150, 151, 152, 162, 163, 164, 174, 175, 176], "clean": ["Si 1.605 5.766 7.875", "Si 1.954 7.692 9.158", "Si 3.874 3.843 10.519", "Si 3.837 5.768 11.878", "Si 5.762 1.918 13.238", "Si 5.764 3.843 14.598", "Si 7.689 7.693 15.960", "Si 7.689 1.918 17.321", "Si 1.605 1.918 7.873", "Si 1.954 3.842 9.160", "Si 3.874 7.692 10.517", "Si 3.837 1.917 11.878", "Si 5.762 5.768 13.238", "Si 5.764 7.693 14.599", "Si 7.689 3.843 15.959", "Si 7.689 5.768 17.320", "Si 5.455 5.767 7.873", "Si 5.803 7.692 9.158", "Si 0.024 3.843 10.519", "Si 7.687 5.768 11.878", "Si 1.912 1.918 13.238", "Si 1.915 3.843 14.598", "Si 3.840 7.693 15.960", "Si 3.839 1.918 17.321", "Si 5.455 1.919 7.874", "Si 5.803 3.843 9.160", "Si 0.025 7.692 10.517", "Si 7.687 1.918 11.877", "Si 1.912 5.768 13.238", "Si 1.915 7.693 14.599", "Si 3.840 3.843 15.959", "Si 3.839 5.768 17.320", "H 0.132 5.765 7.675", "H 2.170 5.764 6.501", "H 2.172 1.920 6.500", "H 0.132 1.916 7.671", "H 3.982 5.768 7.669", "H 6.023 5.765 6.500", "H 3.982 1.919 7.673", "H 6.021 1.920 6.501", "Si 1.915 5.768 18.681", "Si 1.914 7.693 20.042", "Si 3.839 3.845 21.403", "Si 3.839 5.769 22.766", "Si 5.764 1.919 24.123", "Si 5.764 3.841 25.486", "Si 7.689 -0.001 26.847", "Si 7.689 1.920 28.216", "Si 1.914 5.770 29.558", "Si 1.915 7.683 30.930", "Si 3.839 3.857 32.290", "Si 1.915 1.919 18.682", "Si 1.914 3.844 20.042", "Si 3.839 7.692 21.403", "Si 3.839 1.919 22.762", "Si 5.764 5.769 24.128", "Si 5.764 7.696 25.486", "Si 7.689 3.841 26.847", "Si 7.689 5.769 28.200", "Si 1.914 1.920 29.580", "Si 1.915 3.857 30.930", "Si 3.839 7.684 32.290", "Si 5.764 5.768 18.681", "Si 5.764 7.692 20.042", "Si 7.689 3.845 21.403", "Si 7.689 5.769 22.766", "Si 1.914 1.919 24.123", "Si 1.914 3.841 25.486", "Si 3.839 -0.001 26.847", "Si 3.839 1.920 28.216", "Si 5.764 5.770 29.558", "Si 5.764 7.683 30.930", "Si 7.689 3.857 32.290", "Si 5.764 1.919 18.682", "Si 5.764 3.844 20.042", "Si 7.689 7.692 21.403", "Si 7.689 1.919 22.762", "Si 1.914 5.769 24.128", "Si 1.914 7.696 25.486", "Si 3.839 3.841 26.847", "Si 3.839 5.769 28.200", "Si 5.764 1.920 29.580", "Si 5.764 3.857 30.930", "Si 7.689 7.684 32.290", "Si 3.840 5.770 33.678", "Si 5.764 1.921 34.971", "Si 5.764 3.827 36.367", "Si 7.689 0.737 37.565", "Si 3.839 1.921 33.624", "Si 5.764 5.771 35.049", "Si 5.764 0.015 36.367", "Si 7.689 3.105 37.565", "Si 7.689 5.770 33.678", "Si 1.915 1.921 34.971", "Si 1.915 3.827 36.367", "Si 3.840 0.737 37.565", "Si 7.689 1.921 33.624", "Si 1.915 5.771 35.049", "Si 1.915 0.015 36.367", "Si 3.840 3.104 37.565", "Ni 1.915 0.035 38.733", "Si 3.840 7.684 39.985", "Si 1.915 1.921 40.026", "Ni 7.689 5.771 41.336", "Si 1.915 5.771 42.599", "Si 7.689 7.688 42.652", "Ni 5.764 3.857 43.964", "Ni 1.915 3.807 38.733", "Si 3.840 3.857 39.985", "Si 1.915 5.770 39.889", "Ni 7.689 1.921 41.373", "Si 1.915 1.921 42.646", "Si 7.689 3.854 42.652", "Ni 5.764 7.684 43.964", "Ni 5.764 0.035 38.733", "Si 7.689 7.684 39.985", "Si 5.764 1.921 40.026", "Ni 3.840 5.771 41.336", "Si 5.764 5.771 42.599", "Si 3.840 7.688 42.652", "Ni 1.915 3.857 43.964", "Ni 5.764 3.807 38.733", "Si 7.689 3.857 39.985", "Si 5.765 5.770 39.889", "Ni 3.840 1.921 41.373", "Si 5.764 1.921 42.646", "Si 3.840 3.854 42.652", "Ni 1.915 7.684 43.964", "Si 7.689 3.852 45.272", "Si 5.765 5.771 45.273", "Ni 3.840 1.921 46.573", "Si 5.765 1.921 47.893", "Si 3.840 3.845 47.899", "Ni 1.915 -0.001 49.179", "Si 3.840 7.697 50.515", "Si 1.915 1.921 50.517", "Ni 7.690 5.771 51.781", "Si 1.915 5.771 53.204", "Si 7.689 7.696 53.204", "Ni 5.765 3.846 54.531", "Si 7.689 7.689 45.272", "Si 5.764 1.921 45.265", "Ni 3.840 5.771 46.588", "Si 5.765 5.771 47.899", "Si 3.840 7.696 47.899", "Ni 1.915 3.843 49.179", "Si 3.840 3.844 50.515", "Si 1.915 5.771 50.514", "Ni 7.690 1.921 51.784", "Si 1.915 1.921 53.204", "Si 7.689 3.846 53.204", "Ni 5.765 7.695 54.531", "Si 3.840 3.852 45.272", "Si 1.915 5.771 45.273", "Ni 7.689 1.921 46.573", "Si 1.915 1.921 47.893", "Si 7.689 3.845 47.899", "Ni 5.765 -0.001 49.179", "Si 7.689 7.697 50.515", "Si 5.765 1.921 50.517", "Ni 3.840 5.771 51.781", "Si 5.765 5.771 53.204", "Si 3.840 7.696 53.204", "Ni 1.915 3.846 54.531", "Si 3.840 7.689 45.272", "Si 1.915 1.921 45.265", "Ni 7.689 5.771 46.588", "Si 1.915 5.771 47.899", "Si 7.689 7.696 47.899", "Ni 5.765 3.843 49.179", "Si 7.689 3.844 50.515", "Si 5.765 5.771 50.514", "Ni 3.840 1.921 51.784", "Si 5.765 1.921 53.204", "Si 3.840 3.846 53.204", "Ni 1.915 7.695 54.531"], "doped": ["Si 1.605 5.766 7.943", "Si 1.954 7.692 9.226", "Si 3.874 3.835 10.589", "Si 3.837 5.758 11.950", "Si 5.762 1.902 13.313", "Si 5.765 3.826 14.675", "Si 7.690 7.669 16.038", "Si 7.690 1.894 17.400", "Si 1.605 1.918 7.941", "Si 1.954 3.842 9.228", "Si 3.874 7.685 10.588", "Si 3.838 1.908 11.950", "Si 5.762 5.753 13.312", "Si 5.765 7.675 14.676", "Si 7.690 3.820 16.037", "Si 7.691 5.742 17.401", "Si 5.455 5.767 7.941", "Si 5.803 7.692 9.226", "Si 0.024 3.835 10.589", "Si 7.687 5.759 11.950", "Si 1.913 1.902 13.312", "Si 1.915 3.826 14.674", "Si 3.839 7.669 16.038", "Si 3.839 1.894 17.400", "Si 5.455 1.919 7.943", "Si 5.803 3.843 9.228", "Si 0.024 7.685 10.587", "Si 7.687 1.908 11.950", "Si 1.913 5.753 13.312", "Si 1.915 7.675 14.675", "Si 3.839 3.820 16.037", "Si 3.839 5.742 17.401", "H 0.132 5.765 7.743", "H 2.170 5.764 6.569", "H 2.172 1.920 6.568", "H 0.132 1.916 7.739", "H 3.982 5.768 7.737", "H 6.023 5.765 6.569", "H 3.982 1.919 7.741", "H 6.021 1.920 6.569", "Si 1.915 5.736 18.767", "Si 1.915 7.661 20.128", "Si 3.843 3.804 21.492", "Si 3.843 5.730 22.851", "Si 5.765 1.867 24.231", "Si 5.765 3.801 25.583", "Si 7.707 -0.063 26.950", "Si 7.696 1.873 28.298", "Si 1.915 5.671 29.744", "Si 1.915 7.655 31.037", "Si 3.922 3.747 32.429", "Si 1.915 1.888 18.765", "Si 1.915 3.809 20.132", "Si 3.842 7.655 21.488", "Si 3.846 1.876 22.855", "Si 5.765 5.725 24.219", "Si 5.765 7.637 25.601", "Si 7.700 3.794 26.934", "Si 7.720 5.704 28.312", "Si 1.915 1.866 29.670", "Si 1.915 3.716 31.136", "Si 3.866 7.656 32.355", "Si 5.765 5.737 18.762", "Si 5.765 7.660 20.123", "Si 7.686 3.804 21.492", "Si 7.687 5.730 22.851", "Si 1.915 1.873 24.206", "Si 1.915 3.796 25.563", "Si 3.823 -0.063 26.951", "Si 3.833 1.873 28.298", "Si 5.765 5.719 29.611", "Si 5.765 7.627 30.972", "Si 7.608 3.747 32.429", "Si 5.765 1.888 18.762", "Si 5.765 3.811 20.125", "Si 7.687 7.655 21.488", "Si 7.683 1.876 22.855", "Si 1.915 5.726 24.208", "Si 1.915 7.650 25.569", "Si 3.830 3.794 26.934", "Si 3.809 5.704 28.313", "Si 5.765 1.873 29.645", "Si 5.765 3.818 30.977", "Si 7.664 7.656 32.355", "Si 3.854 5.730 33.706", "N 5.765 1.562 34.612", "Si 5.766 4.241 36.622", "Si 7.621 0.796 37.430", "Si 4.137 1.812 33.786", "Si 5.765 5.924 35.057", "Si 5.765 0.385 35.978", "Si 7.641 3.161 37.483", "Si 7.676 5.730 33.706", "Si 1.916 1.924 34.944", "Si 1.916 3.839 36.340", "Si 3.910 0.796 37.430", "Si 7.393 1.812 33.787", "Si 1.915 5.787 35.052", "Si 1.916 0.059 36.335", "Si 3.890 3.161 37.483", "Ni 1.917 0.085 38.666", "Si 3.841 7.727 39.928", "Si 1.916 1.938 39.998", "Ni 7.709 5.805 41.295", "Si 1.916 5.804 42.578", "Si 7.699 7.701 42.632", "Ni 5.766 3.884 43.926", "Ni 1.916 3.815 38.699", "Si 3.815 3.861 39.993", "Si 1.916 5.810 39.832", "Ni 7.708 1.925 41.362", "Si 1.916 1.931 42.641", "Si 7.698 3.881 42.617", "Ni 5.766 7.698 43.942", "Ni 5.766 0.134 38.748", "Si 7.692 7.727 39.927", "Si 5.765 1.981 40.053", "Ni 3.822 5.805 41.295", "Si 5.766 5.802 42.560", "Si 3.832 7.701 42.632", "Ni 1.916 3.882 43.940", "Ni 5.766 3.902 38.842", "Si 7.717 3.860 39.993", "Si 5.766 5.876 39.914", "Ni 3.823 1.926 41.362", "Si 5.765 1.938 42.628", "Si 3.833 3.881 42.617", "Ni 1.916 7.698 43.965", "Si 7.688 3.875 45.251", "Si 5.765 5.786 45.257", "Ni 3.844 1.943 46.557", "Si 5.765 1.933 47.882", "Si 3.843 3.860 47.890", "Ni 1.916 0.011 49.162", "Si 3.840 7.702 50.507", "Si 1.915 1.930 50.509", "Ni 7.690 5.774 51.778", "Si 1.915 5.771 53.204", "Si 7.689 7.696 53.204", "Ni 5.765 3.846 54.531", "Si 7.687 7.704 45.261", "Si 5.766 1.941 45.242", "Ni 3.845 5.785 46.581", "Si 5.765 5.779 47.894", "Si 3.843 7.714 47.884", "Ni 1.916 3.852 49.167", "Si 3.840 3.848 50.509", "Si 1.915 5.781 50.505", "Ni 7.691 1.923 51.783", "Si 1.915 1.921 53.204", "Si 7.689 3.846 53.204", "Ni 5.765 7.695 54.531", "Si 3.843 3.875 45.251", "Si 1.916 5.786 45.267", "Ni 7.687 1.943 46.557", "Si 1.916 1.934 47.878", "Si 7.688 3.860 47.890", "Ni 5.765 0.010 49.167", "Si 7.690 7.702 50.507", "Si 5.765 1.930 50.513", "Ni 3.839 5.774 51.778", "Si 5.765 5.771 53.204", "Si 3.840 7.696 53.204", "Ni 1.915 3.846 54.531", "Si 3.845 7.704 45.261", "Si 1.916 1.943 45.251", "Ni 7.686 5.785 46.581", "Si 1.916 5.780 47.889", "Si 7.688 7.714 47.884", "Ni 5.765 3.851 49.173", "Si 7.690 3.848 50.509", "Si 5.765 5.781 50.508", "Ni 3.839 1.923 51.783", "Si 5.765 1.921 53.204", "Si 3.840 3.846 53.204", "Ni 1.915 7.695 54.531"]}, "notes_on_the_results": {"warnings": ["At the interface r²SCAN puts N 0.44 eV lower as an interstitial, so the main values aren't those of its lowest site.", "In r²SCAN a site in the first atomic layer of Si is only 0.03 eV over the interface's lowest and gives a shift of +0.23 eV, so the shift hangs on which is taken.", "HSE06 puts another of the sites 0.06 eV under r²SCAN's lowest, which the main values keep.", "Inside Si, r²SCAN puts N 0.19 eV lower as an interstitial, so the main value from there isn't counted from its lowest site.", "Inside NiSi₂, r²SCAN puts N 0.75 eV lower as an interstitial, so the main value from there isn't counted from its lowest site."]}, "run_times": ["r²SCAN relaxation in our DFT code, 55 runs (176 to 352 atoms): 151 to 821 s each on 16 vCPUs (AMD EPYC, Intel Xeon).", "search of the dopant's sites with the learned potential PET-MAD (176 atoms): 603 s on 16 vCPUs (Intel Xeon).", "r²SCAN single point in our DFT code, 36 runs (2 to 352 atoms): 3 to 715 s each on 16 vCPUs (AMD EPYC).", "run in our DFT code that needed a larger machine, 2 runs (176 to 177 atoms): 603 to 945 s each on 32 vCPUs (AMD EPYC).", "r²SCAN single point in our DFT code, 3 runs (176 to 352 atoms): 610 to 829 s each on 60 vCPUs (Intel Xeon).", "HSE06 single point in our DFT code, 6 runs (176 to 177 atoms): 283 to 404 s each on 32 vCPUs (AMD EPYC).", "HSE06 single point in our DFT code, 6 runs (2 to 177 atoms): 7 to 333 s each on 16 vCPUs (AMD EPYC, Intel Xeon).", "run in our DFT code that needed a larger machine, 2 runs (176 atoms): 584 to 1,006 s each on 60 vCPUs (Intel Xeon).", "r²SCAN single point in our DFT code, 4 runs (352 atoms): 399 to 447 s each on 32 vCPUs (AMD EPYC).", "r²SCAN relaxation in our DFT code (352 atoms): 798 s on 32 vCPUs (AMD EPYC).", "r²SCAN band edges of a bulk crystal in our DFT code, 2 runs (2 atoms): 5 s each on 16 vCPUs (AMD EPYC).", "HSE06 single point in our DFT code (176 atoms): 759 s on 60 vCPUs (Intel Xeon).", "HSE06 band edges of a bulk crystal in our DFT code (2 atoms): 7 s on 16 vCPUs (AMD EPYC)."]}